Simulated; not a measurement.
{"formula": "WCoRuIr", "space_group": "Pmmm", "property": "plasma frequency and Fermi velocity", "method": {"name": "r²SCAN", "program": "The DFT code and BoltzTraP2 26.3.1", "known_error": "In our tests on 28 metals, its plasma frequencies missed the measured ones by 13% in the median and were mostly too high, most of all in the magnets Fe and FeSn, at 1.7 and 2.6 times the measured."}, "notes": ["BoltzTraP2 interpolated the bands from 2119 irreducible k-points. The sums over the Fermi surface are at 300 K, without spin–orbit coupling. The plasma frequency is Drude's, unscreened. All electrons are taken to have one mean free path λ, which isn't calculated. Correlations that make electrons heavier are left out.", "These are the figures of the magnetic order that is given, and can change much with that order.", "The remaining notes are on the crystal's structure and ground state.", "r²SCAN puts the magnetic metals Cr, Fe and Co too low in energy beside many of their compounds, so one that has been made can seem unstable, most of all where that element is among its competing phases."], "caution": "The crystal's structure or ground state is in some doubt; see the notes after the results.", "values": {"plasma_frequency_eV": 4.3, "rms_fermi_velocity_1e5_m_per_s": 4.46, "resistivity_times_mean_free_path_1e-16_ohm_m2": 13.1, "lowest_plasma_frequency_eV": 3.17, "highest_plasma_frequency_eV": 5.01, "resistivity_times_mean_free_path_along_best_axis_1e-16_ohm_m2": 10.1, "resistivity_times_mean_free_path_along_worst_axis_1e-16_ohm_m2": 20.2}, "structure": {"cell": {"a": 3.715, "b": 3.77, "c": 3.837}, "sites": [["W", "1a", 0, 0, 0], ["Co", "1g", 0, 0.5, 0.5], ["Ru", "1f", 0.5, 0.5, 0], ["Ir", "1d", 0.5, 0, 0.5]], "relaxed_in": "r²SCAN", "starting_structure": "a calculated one from the Alexandria database"}, "ground_state": {"method": "r²SCAN", "program": "dft", "energy_above_hull_meV_per_atom": 115, "magnetic_order": "antiferromagnetic"}, "notes_on_the_results": {"notes": ["The plasma frequency is 5.01 eV along c, 4.51 along b and 3.17 along a, with a root mean square of 4.30. On their own k-mesh, these sums have 0.48 states per eV and atom at the Fermi level.", "The resistivity times λ is 10.1 × 10⁻¹⁶ Ω m² along c, 12.5 along b and 20.2 along a, with a harmonic mean of 13.1.", "The remaining notes are on the crystal's structure and ground state.", "Only some starts reach its moments, and DFT often gives such a metal moments that the real one lacks, so this one's may not be real."]}, "run_times": {"this_property": ["r²SCAN single point with band energies, 11 runs (8 atoms, 2,028 k-points, spin-polarised): from 21 s (bands at 125 k-points) to 1.7 min (bands at 320 k-points) on 16 vCPUs, summing to 11 min.", "BoltzTraP2, band interpolation and Boltzmann transport, 4 runs (8 atoms): from 6 s (18 bands, 125 irreducible k-points) to 31 s (22 bands, 2,119 irreducible k-points) on 4 vCPUs (Intel Xeon), summing to 58 s.", "Together these used 3.0 vCPU-hours."]}}